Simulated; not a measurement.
{"formula": "Dy", "space_group": "P6_3/mmc", "property": "sound speeds, the Debye temperature, and rough estimates of the thermal conductivity", "method": {"name": "Christoffel's equation for sound, starting from the crystal as relaxed in AM05", "program": "VASP 6.6.1", "run_in": "AM05", "by_quantity": ["Debye temperature, longitudinal speed of sound, transverse speed of sound: AM05, from the elastic constants"], "in_general": "The elastic constants, from strained cells in the ground state's own method, give the speeds and the Debye temperature. Cahill's model gives the conductivity of a glass, and Slack's formula a rough one for the crystal, with no scattering calculated and the anharmonicity guessed from Poisson's ratio. In our test on 51 measured crystals, with r²SCAN's elastic constants, Slack's was typically off by a factor of 2.6, either way. The ground state's own program gives the stresses. Our own scripts fit the elastic constants to them, and apply the published formulas.", "caveats": ["Our PAW files hold the 4f electrons of Dy in the core, as those of a trivalent ion, so its 4f moments and levels are left out unless a method treats that shell by name."]}, "values": {"longitudinal_sound_speed_of_a_polycrystal_in_km/s": 2.92, "shear_sound_speed_of_a_polycrystal_in_km/s": 1.71, "Debye_mean_of_the_sound_speeds_in_km/s": 1.9, "highest_sound_speed_in_any_direction_in_km/s": 3.15, "lowest_sound_speed_in_any_direction_in_km/s": 1.68, "acoustic_impedance_of_a_polycrystal_in_MRayl": 26.0, "Debye_temperature_from_the_elastic_constants_in_K": 181, "least_lattice_thermal_conductivity_at_300_K_by_Cahill's_model_in_W/(m_K)": 0.35, "lattice_thermal_conductivity_at_300_K_by_Slack's_formula_in_W/(m_K)": null}, "structure": {"cell": {"a": 3.555, "c": 5.55}, "sites": [["Dy", "2c", "1/3", "2/3", 0.25]], "relaxed_in": "AM05", "starting_structure": "a measured one from the Crystallography Open Database"}, "notes_on_the_results": {"notes": ["Sound, from the elastic constants by VASP's AM05: in a polycrystal 2.92 km/s lengthwise and 1.71 in shear, from a bulk modulus of 41.0 GPa, a shear modulus of 26.1 GPa and a density of 8.88 g/cm³. Its acoustic impedance is 26.0 MRayl.", "The three waves' speeds in km/s are 2.85, 1.72 and 1.68 along a; 3.15, 1.68 and 1.68 along c. Over all directions they range from 1.68 to 3.15.", "Debye temperature: 181 K, from a mean speed of 1.90 km/s, which is over the single crystal's directions and weights the slowest waves most.", "Cahill's model gives 0.35 W/(m K) at 300 K for the conductivity that its lattice would have as a glass, which is roughly the least that it could have.", "In AM05 it is a metal, whose electrons carry and scatter heat, so Slack's estimate is left out."]}, "run_times": {"this_calculation": ["The learned potential PET-OMat, finite-difference Hessian to precondition DFT's relaxation, 4 runs (2 atoms): 1 to 12 s each on 4 vCPUs (AMD EPYC), summing to 26 s.", "VASP, AM05 relaxation in a fixed cell for the elastic constants, 4 runs (2 atoms, 7,935 k-points): from 25 s (1 step) to 4.7 min (3 steps) on 16 vCPUs (Intel Xeon), summing to 10 min.", "Together these used 2.7 vCPU-hours."]}}